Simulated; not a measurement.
{"formula": "C17H16BrNO", "space_group": "P2_1", "property": "band gap", "method": {"name": "HSE06, without phonons or spin–orbit coupling, but for the values that name the coupling", "program": "dft", "known_error": ""}, "notes": ["Coordinates of k are in the reciprocal axes of the conventional cell."], "values": {"band_gap_eV": 3.47, "gap_type": "direct", "valence_top_at": "Γ", "conduction_bottom_at": "Γ", "least_direct_gap_eV": 3.47, "band_gap_with_spin_orbit_eV": 3.47}, "structure": {"cell": {"a": 8.167, "b": 5.215, "c": 16.074, "beta": 92.5}, "sites": [["C", "2a", 0.0237, 0, 0.3552], ["C", "2a", 0.0475, 0.6372, 0.7212], ["C", "2a", 0.0612, 0.4595, 0.7962], ["C", "2a", 0.109, 0.1643, 0.4203], ["C", "2a", 0.148, 0.471, 0.948], ["C", "2a", 0.1564, 0.5763, 0.8686], ["C", "2a", 0.217, 0.7613, 0.7046], ["C", "2a", 0.2359, 0.5799, 0.0146], ["C", "2a", 0.2554, 0.7927, 0.8572], ["C", "2a", 0.3292, 0.7998, 0.005], ["C", "2a", 0.338, 0.9047, 0.9263], ["C", "2a", 0.332, 0.4786, 0.5945], ["C", "2a", 0.3427, 0.5691, 0.6763], ["C", "2a", 0.4135, 0.8105, 0.2994], ["C", "2a", 0.4272, 0.7185, 0.3806], ["C", "2a", 0.4452, 0.3034, 0.5664], ["C", "2a", 0.4719, 0.484, 0.729], ["H", "2a", 0.0319, 0.3018, 0.2669], ["H", "2a", 0.0615, 0.9085, 0.1846], ["H", "2a", 0.0588, 0.358, 0.422], ["H", "2a", 0.0729, 0.3026, 0.9569], ["H", "2a", 0.1107, 0.0731, 0.4813], ["H", "2a", 0.1175, 0.2789, 0.7778], ["H", "2a", 0.236, 0.1813, 0.4015], ["H", "2a", 0.1973, 0.9042, 0.6552], ["H", "2a", 0.2353, 0.5485, 0.5518], ["H", "2a", 0.3619, 0.024, 0.7726], ["H", "2a", 0.3129, 0.7484, 0.258], ["H", "2a", 0.3358, 0.5877, 0.4028], ["H", "2a", 0.3937, 0.8904, 0.0575], ["H", "2a", 0.41, 0.0765, 0.9179], ["H", "2a", 0.4365, 0.2362, 0.5026], ["H", "2a", 0.4849, 0.5564, 0.7922], ["O", "2a", 0.0167, 0.7679, 0.3625], ["N", "2a", 0.2682, 0.8999, 0.7791], ["Br", "2a", 0.2291, 0.4212, 0.1214]], "relaxed_in": "r²SCAN+rVV10", "starting_structure": "a measured one from the Crystallography Open Database"}, "ground_state": {"method": "r²SCAN+rVV10", "program": "dft", "energy_above_hull_meV_per_atom": 202, "band_gap_eV": 2.6, "magnetic_order": "none"}, "notes_on_the_results": {"notes": ["The valence bands are as high at the zone-boundary point k = (0, 0, 0.5), to within 0.01 eV.", "Spin–orbit coupling doesn't change the gap in r²SCAN on this structure, and so is taken not to change HSE06's.", "The remaining notes are on the crystal's structure and ground state.", "Its volume ends 7% smaller than in the measured structure from which it began. The calculation leaves out thermal and zero-point expansion."]}, "run_times": {"this_property": ["HSE06 single point with band energies (72 atoms, 18 k-points, bands at 6 k-points): 60 s on 32 vCPUs (Intel Xeon).", "r²SCAN single point, 2 runs (72 atoms): 10 s (12 k-points) and 40 s (60 k-points) on 16 vCPUs (Intel Xeon).", "r²SCAN single point with band energies, 2 runs (72 atoms, 12 k-points): 47 s (bands at 10 k-points) and 54 s (bands at 42 k-points) on 16 vCPUs (Intel Xeon).", "r²SCAN+SOC single point with band energies (72 atoms, 12 k-points, with a search for the band edges over many further k-points): 2.1 min on 16 vCPUs (AMD EPYC).", "Together these used 1.8 vCPU-hours.", "Of these, the runs added for a study of the band edges with spin–orbit coupling (methods run: r²SCAN, r²SCAN+SOC) used 74 vCPU-minutes.", "A calculation may also rest on runs that weren't added for it."]}}